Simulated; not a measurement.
{"formula": "CaYRh2As2", "space_group": "P-3m1", "property": "electric field gradients and quadrupole couplings", "method": {"name": "r²SCAN", "program": "dft", "known_error": "In our tests on 74 crystals, 83 quadrupole couplings of various elements lay typically 10% from the measured ones, and within 25% four times in five, though small ones can be far off."}, "notes": ["The gradients are for atoms at rest. Vzz is the tensor's principal value of largest size. A coupling is the size of eQVzz/h, for the isotope's tabulated quadrupole moment Q (Stone, IAEA, INDC(NDS)-0833, 2021)."], "caution": "Some of these results are doubtful; see the notes after them.", "values": {"sites": {"Ca": {"Vzz_1e21_V_per_m2": -0.74, "asymmetry": 0.0, "isotope": "43Ca", "quadrupole_coupling_size_MHz": 0.727, "highest_NQR_line_MHz": 0.156}, "Y": {"Vzz_1e21_V_per_m2": -1.65, "asymmetry": 0.0}, "Rh": {"Vzz_1e21_V_per_m2": 6.76, "asymmetry": 0.0}, "As": {"Vzz_1e21_V_per_m2": 4.65, "asymmetry": 0.0, "Vzz_axis": "along c", "isotope": "75As", "quadrupole_coupling_size_MHz": 34.9, "highest_NQR_line_MHz": 17.5}}}, "structure": {"cell": {"a": 4.15, "c": 8.21}, "sites": [["Ca", "1a", 0, 0, 0], ["Y", "1b", 0, 0, 0.5], ["Rh", "2d", "1/3", "2/3", 0.2624], ["As", "2d", "1/3", "2/3", 0.7458]], "relaxed_in": "r²SCAN", "starting_structure": "a calculated one from the Alexandria database"}, "ground_state": {"method": "r²SCAN", "program": "dft", "energy_above_hull_meV_per_atom": 83, "magnetic_order": "none"}, "notes_on_the_results": {"notes": ["At As, a coarser mesh of k-points changes the gradient by 9%.", "By Löwdin's projections, As's p orbital along the axis of Vzz holds 1.32 electrons, and the two across it 1.25 each on average. These counts move charge from anions to cations, so they compare only between sites with like neighbours, and to about 0.03 electron. In our tests an imbalance of under 0.2 electron followed the gradient poorly.", "At Ca, Y and Rh, a coarser mesh of k-points may change the gradient by up to a quarter, or by 0.04 × 10²¹ V/m² where it is small."]}, "run_times": {"this_property": ["r²SCAN single point with electric field gradients (6 atoms, 4,000 k-points): 15 s on 16 vCPUs (AMD EPYC).", "r²SCAN single point with electric field gradients (6 atoms, 1,800 k-points): 23 s on 4 vCPUs (AMD EPYC).", "r²SCAN single point (6 atoms, 882 k-points): 18 s on 4 vCPUs (AMD EPYC).", "Together these used 6.7 vCPU-minutes."]}}